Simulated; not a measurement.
{"formula": "ScMoC2", "space_group": "R-3m", "property": "optical response and colour of a metal", "method": {"name": "r²SCAN", "program": "dft", "known_error": "In our tests on 21 metals, its reflectance near 633 nm missed the measured one by 4 percentage points in the median, but by 19 to 28 in copper, TiN and AuAl₂, and in an earlier test by 38 in VN."}, "notes": ["The spectrum is that of independent particles, without local fields or spin–orbit coupling. The free electrons' damping isn't calculated, but taken as 0.1 eV. The transitions between bands are smeared by 0.1 eV, and their lifetimes, which would smooth peaks and dips, are left out.", "A reflectance is a flat surface's at normal incidence, and the colour is that of its mirror reflection in daylight. They and ε are means over polarisations. The film is free-standing and has that mean ε, and the sunlight is AM1.5G. The sphere is far smaller than the wavelength, and a value for a range is a mean over photon energy.", "The lowest plasmon is taken as the first energy at which ε₁ rises through zero with an ε₂ under 2, or under 5 if that zero is sharp. The strongest peak of energy loss can lie far higher. Over 8 eV ε₁ often grazes zero, so the plasmon can be many eV wide, and another zero could have counted. Its energy hasn't been tested against measurement."], "caution": "The crystal's structure or ground state is in some doubt; see the notes after the results.", "structure": {"cell": {"a": 3.119, "c": 15.798}, "sites": [["Sc", "3a", 0, 0, 0], ["Mo", "3b", 0, 0, 0.5], ["C", "6c", 0, 0, 0.2442]], "relaxed_in": "r²SCAN", "starting_structure": "a calculated one from the Alexandria database"}, "values": {"unscreened_plasma_energy_of_free_electrons_eV": 4.67, "least_unscreened_plasma_energy_over_polarisations_eV": 4.37, "polarisation_of_plasmon_and_onset": "none, as they are those of the mean ε", "lowest_plasmon_eV": 22.43, "interband_onset_eV": null, "reflectance_percent": {"450 nm": 42, "550 nm": 48, "633 nm": 48, "650 nm": 47}, "permittivity_at_633_nm": {"ε1": 8.5, "ε2": 18}, "interband_ε2": {"0.5 eV": 13, "0.75 eV": 11, "1 eV": 16, "1.25 eV": 21, "1.5 eV": 16, "2 eV": 19, "3 eV": 11, "5 eV": 11}, "colour_CIELAB": {"L*": 75, "a*": -3, "b*": 6, "C*": 7}, "sunlight_absorbed_by_an_opaque_piece_percent": 51, "daylight_through_a_10_nm_film_percent": 25, "width_of_hyperbolic_range_eV": 0.0, "absorption_of_a_small_sphere_in_water_um2_per_um3": {"400 to 700 nm": 13, "700 to 1350 nm": 6.4}, "mean_interband_ε2_from_800_to_2500_nm": 15}, "ground_state": {"method": "r²SCAN", "program": "dft", "energy_above_hull_meV_per_atom": 17, "magnetic_order": "none"}, "notes_on_the_results": {"notes": ["The free electrons' plasma energy is 4.67 eV (4.8 across c and 4.4 along c). The mean ε₁ first rises through zero at 0.90 eV, but with an ε₂ of 16 that is too damped to count as a plasmon. The lowest zero that is sharp, or has little loss, is the plasmon at 22.43 eV.", "Up to 8 eV, the mean ε₂ of the transitions between bands has local peaks of 23 at 1.2 eV, 19 at 2.1 eV, 17 at 4.1 eV and 13 at 5.3 eV. It is already over 1 at 0.3 eV, the lowest energy that is looked at, so no onset is given. A clear window, in which it stays under 1 just above the plasmon, is looked for only where the plasmon lies under 5 eV.", "At 633 nm, by axis, ε is 5.9 + 21i across c and 14 + 12i along c. Depending on the polarisation, it reflects 51% across c and 41% along c, a contrast of 10 points.", "Between 0.5 and 5 eV, a small sphere of it in water absorbs with its most prominent peak at 4.68 eV, where its cross-section for each volume is 42 μm² per μm³ and ε is −0.95 + 9.4i for the polarisation that absorbs most. The sphere's plasmon needs ε₁ near −3.5 and a small ε₂.", "From 5.36 eV to 5.89 eV, ε₁ is negative for one polarisation and positive for another, and that is the widest of several such stretches. But to count as hyperbolic it has to be larger in size than ε₂ in both, and no such range is 0.05 eV wide. Within that stretch it comes nearest at 5.72 eV, where ε is 0.77 + 11i across c and −0.83 + 11i along c.", "The remaining notes are on the crystal's structure and ground state.", "Another structure of this formula, one built by analogy with a form of ScCrC₂, in space group P6_3/mmc, lies 11 meV per atom below the crystal."]}, "run_times": {"this_property": ["r²SCAN single point with independent-particle optics (4 atoms, 1,372 k-points, 44 bands, k·p interpolation between the k-points): 22 s on 4 vCPUs (AMD EPYC)."]}}